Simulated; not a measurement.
{"material": "amorphous SiO₂/largely crystalline HfO₂ with an oxide layer of 50% Mg and 50% Y", "family": "dipole layers between amorphous silica and largely crystalline hafnia", "design": {"dopant": "Mg", "codopant": "Y", "share": 50}, "added_cations_1e14_per_cm2": {"Mg": 3.63, "Y": 3.63}, "method": "Learned potentials made this structure. NEP89 quenched the two films, and PET-MAD relaxed them, and then, with every mass set to 25 u, melted the middle of the stack at 5000 K, held it at 3200 K for 4.5 ps, cooled it to 1400 K in 9 ps and then to 100 K, and relaxed it. r²SCAN at 500 eV (PAW, Γ point, dipole correction) then relaxed it for up to 12 steps, towards 0.12 eV/Å. Atoms tagged 0 stayed where the potentials put them, and those tagged 2 moved as one body. The undoped stacks' and crystalline oxides' values were calculated beforehand in the DFT code, with the same PAW files. A threshold shift is the vacuum step of a blank, which is the same stack with a layer of HfO₂, less this stack's.", "check_against_measurements": "This method missed its check: for six elements, differences between mean shifts were 0.32 V off, where 0.25 was allowed and predicting no change gives 0.44. That supports a large change's direction, and not its size. The other quantities are unchecked. Measured with Y alone, in other stacks: −0.14 V for 0.1 nm of its oxide, and −0.22 V for 0.7 nm (Zheng et al., IEEE Transactions on Electron Devices, 2022).", "limits": "There is no silicon channel, gate metal or fixed charge, and the layer was put at the interface by hand. The potentials have no explicit long-range electrostatics. PET-MAD's energies favour large dipoles more than r²SCAN's do, so it probably exaggerates differences between layers. The slab's free faces can set its gap. The melt's height is fixed by an assumed volume for each oxide, which the added thickness mostly repeats.", "note": "This is one small glass. Its step scatters from glass to glass by 0.6 to 1.2 V, depending on the layer, so only the mean of many is a prediction. A state's shares are as the DFT code divides it among the atoms, and another division would give other shares.", "zero_of_the_shifts": "The blank only adds HfO₂ to HfO₂, which should shift nothing, yet its vacuum step lies 0.26 ± 0.05 V from that of the stack with no layer, for an unknown cause. So the zero of these shifts is unsure by about that much, and those from the blank were mostly more negative than the measured ones.", "threshold_shift_of_all_cells_V": {"mean": -0.422, "standard_error": 0.072, "cells": 128, "mean_from_the_stack_with_no_layer": -0.158}, "r2SCAN": {"vacuum_step_hafnia_less_silica_eV": 0.262, "slab_gap_eV": 3.149, "highest_filled_state_shares": {"O": 0.95, "Si": 0.0, "Hf": 0.04, "Y": 0.01, "Mg": 0.01}, "lowest_empty_state_shares": {"O": 0.57, "Si": 0.43, "Hf": 0.0, "Y": 0.0, "Mg": 0.0}, "threshold_shift_V": -1.69, "largest_force_left_eV_per_angstrom": 0.23, "dopants": {"Mg": {"effective_coordination_number": 4.43, "oxygen_bond_angstrom": 2.029, "share_of_its_oxygens_on_Si": 0.5, "share_of_its_oxygens_on_Hf": 0.7}, "Y": {"effective_coordination_number": 5.13, "oxygen_bond_angstrom": 2.259, "share_of_its_oxygens_on_Si": 0.4, "share_of_its_oxygens_on_Hf": 0.75}}, "Si_O_Si_bridges": 40, "oxygens_on_one_Si": 15, "O_O_bonds": 0}, "structure_from_the_learned_potentials": {"cell_angstrom": [10.5, 10.5, 29.0], "elements": "O Si Si Si O O O Si O O O Si Si O Si O Si Si Si O Si O O Si O O O Si Si O O O O O Si O O Si O O Si O O O O Si O O Si O O O O Si O Si O O O Si Si O O Si O O O O O O O O O O O O O O O Hf O O O Hf O O O Hf O O Hf O Hf O O O O Hf O O O Hf O O Hf O O Hf Hf Hf O O O Hf O Hf O O O O O Hf Hf Hf Hf O O O Hf Hf O O Hf O O O Hf Hf Hf O Hf O O O O Y O O Mg Y Mg O O Y Mg O O O O Mg O Y", "tags": "001111000001101110010001101001100011101001111100110101001111100011011110122121111112121212212111211222211221211221212212121221111222122211212221111111111111111111", "positions_angstrom": [[3.377, 3.662, 6.052], [4.443, 4.417, 7.035], [7.17, 6.464, 9.272], [6.618, 3.833, 11.142], [9.69, 9.121, 11.669], [8.098, 6.238, 13.748], [4.053, 10.207, 8.5], [3.452, 9.07, 7.497], [10.32, 10.194, 5.865], [0.429, 7.787, 7.148], [9.6, 4.135, 7.363], [3.393, 9.129, 12.4], [4.901, 10.223, 9.827], [0.727, 4.237, 5.408], [6.513, 1.522, 16.142], [4.001, 9.732, 10.977], [9.606, 6.55, 13.332], [1.226, 7.245, 8.497], [0.24, 4.218, 8.481], [10.254, 0.847, 13.808], [5.361, 7.169, 6.98], [0.87, 9.965, 8.32], [9.397, 2.346, 5.374], [9.644, 7.806, 10.762], [0.81, 1.129, 10.293], [4.699, 8.564, 6.593], [2.263, 10.11, 12.972], [9.644, 3.925, 5.776], [10.428, 0.563, 8.995], [0.092, 5.354, 13.82], [8.948, 0.406, 9.715], [4.219, 6.012, 6.913], [7.773, 5.666, 8.007], [6.551, 6.678, 5.988], [0.937, 2.718, 10.788], [5.064, 3.341, 10.883], [10.402, 3.615, 9.919], [0.819, 9.331, 6.82], [6.821, 8.486, 14.808], [2.749, 7.837, 8.335], [1.814, 3.294, 6.254], [8.238, 7.524, 9.9], [7.515, 2.58, 10.521], [4.619, 9.229, 13.413], [6.318, 2.944, 15.453], [1.518, 4.846, 14.383], [6.019, 4.172, 6.643], [0.948, 5.666, 8.593], [7.719, 0.958, 10.688], [6.326, 0.316, 9.861], [9.992, 1.498, 7.742], [9.803, 6.514, 11.723], [1.41, 1.772, 5.844], [3.786, 3.996, 10.154], [2.364, 9.515, 6.369], [7.235, 5.285, 6.498], [2.661, 5.205, 13.311], [2.482, 3.096, 10.559], [1.145, 3.225, 14.649], [10.369, 2.452, 13.807], [3.466, 6.168, 12.234], [4.112, 3.984, 8.56], [5.928, 7.349, 8.508], [10.37, 1.303, 6.16], [6.761, 5.277, 10.318], [0.376, 2.783, 12.272], [1.483, 3.366, 7.852], [7.698, 0.443, 12.176], [2.778, 7.652, 12.062], [6.874, 4.004, 12.701], [3.47, 5.472, 10.761], [8.346, 4.826, 5.381], [10.348, 1.476, 17.792], [3.407, 5.297, 21.808], [10.406, 0.046, 21.805], [8.637, 1.47, 19.908], [6.905, 7.824, 21.618], [5.104, 3.833, 19.514], [1.659, 3.833, 19.643], [8.618, 5.41, 18.277], [1.503, 1.362, 19.98], [10.12, 9.604, 18.705], [1.598, 9.914, 16.377], [10.406, 3.823, 23.194], [1.643, 6.527, 19.966], [8.655, 2.529, 23.565], [8.704, 4.038, 19.823], [1.656, 1.159, 22.088], [5.882, 5.771, 15.487], [5.155, 7.781, 23.574], [3.407, 3.821, 23.191], [7.06, 6.878, 17.83], [5.158, 1.158, 22.088], [8.7, 6.922, 19.865], [7.078, 4.202, 17.974], [6.873, 1.58, 17.769], [3.405, 2.57, 21.605], [5.179, 7.45, 14.535], [5.225, 1.384, 19.972], [1.66, 4.969, 23.625], [3.406, 0.043, 21.802], [8.656, 6.415, 22.105], [1.655, 2.529, 23.559], [8.638, 5.44, 16.165], [7.303, 4.5, 14.588], [8.656, 10.226, 23.622], [10.407, 5.299, 21.812], [6.725, 7.994, 19.446], [10.405, 9.078, 23.201], [1.465, 0.219, 18.266], [1.93, 9.019, 19.286], [5.156, 2.528, 23.56], [10.399, 2.574, 21.607], [8.715, 0.077, 17.579], [5.157, 4.968, 23.624], [0.094, 7.907, 19.543], [10.397, 7.825, 21.619], [8.653, 7.782, 23.58], [4.917, 8.965, 18.964], [6.905, 2.572, 21.605], [3.27, 3.936, 17.694], [8.656, 1.162, 22.091], [6.912, 2.804, 19.496], [5.158, 6.41, 22.102], [6.908, 3.821, 23.193], [9.149, 8.997, 16.296], [3.299, 1.073, 18.082], [7.871, 0.728, 15.679], [3.478, 7.739, 19.502], [3.406, 9.077, 23.197], [6.908, 5.297, 21.81], [1.657, 10.224, 23.619], [10.304, 2.753, 19.479], [5.155, 10.224, 23.62], [1.653, 7.782, 23.572], [8.658, 4.97, 23.626], [1.75, 5.197, 18.143], [3.435, 2.675, 19.398], [6.906, 9.076, 23.2], [0.106, 6.818, 17.848], [1.656, 6.411, 22.102], [6.907, 0.044, 21.805], [3.404, 7.822, 21.617], [5.201, 6.606, 19.962], [4.916, 6.436, 12.826], [8.42, 9.822, 14.02], [10.086, 7.914, 14.089], [1.51, 5.479, 15.878], [0.502, 10.413, 12.224], [0.685, 7.978, 16.01], [5.253, 0.264, 18.324], [10.352, 4.197, 17.862], [7.343, 9.657, 18.629], [3.43, 10.191, 15.213], [7.868, 7.326, 15.992], [9.102, 3.211, 14.481], [3.526, 8.074, 15.453], [0.458, 7.845, 9.787], [3.29, 6.566, 17.926], [10.096, 4.182, 15.943], [5.218, 0.537, 16.142], [5.143, 5.216, 17.739]]}, "structure_after_r2SCAN": {"cell_angstrom": [10.5, 10.5, 29.0], "elements": "O Si Si Si O O O Si O O O Si Si O Si O Si Si Si O Si O O Si O O O Si Si O O O O O Si O O Si O O Si O O O O Si O O Si O O O O Si O Si O O O Si Si O O Si O O O O O O O O O O O O O O O Hf O O O Hf O O O Hf O O Hf O Hf O O O O Hf O O O Hf O O Hf O O Hf Hf Hf O O O Hf O Hf O O O O O Hf Hf Hf Hf O O O Hf Hf O O Hf O O O Hf Hf Hf O Hf O O O O Y O O Mg Y Mg O O Y Mg O O O O Mg O Y", "tags": "001111000001101110010001101001100011101001111100110101001111100011011110122121111112121212212111211222211221211221212212121221111222122211212221111111111111111111", "positions_angstrom": [[3.377, 3.662, 6.052], [4.443, 4.417, 7.035], [7.166, 6.443, 9.285], [6.693, 3.762, 11.109], [9.709, 9.033, 11.692], [8.476, 5.949, 13.713], [4.053, 10.207, 8.5], [3.452, 9.07, 7.497], [10.32, 10.194, 5.865], [0.429, 7.787, 7.148], [9.6, 4.135, 7.363], [3.596, 8.915, 12.292], [5.026, 9.998, 9.757], [0.727, 4.237, 5.408], [6.94, 1.271, 16.062], [4.394, 9.08, 10.822], [9.932, 6.328, 13.195], [1.226, 7.245, 8.497], [0.24, 4.218, 8.481], [10.548, 0.638, 13.672], [5.361, 7.169, 6.98], [0.87, 9.965, 8.32], [9.397, 2.346, 5.374], [9.654, 7.752, 10.74], [0.857, 1.098, 10.242], [4.699, 8.564, 6.593], [2.519, 10.048, 12.494], [9.644, 3.925, 5.776], [10.428, 0.563, 8.995], [0.535, 5.167, 13.467], [8.979, 0.341, 9.708], [4.219, 6.012, 6.913], [7.773, 5.666, 8.007], [6.551, 6.678, 5.988], [1.005, 2.674, 10.738], [5.128, 3.292, 10.875], [10.442, 3.577, 9.906], [0.819, 9.331, 6.82], [7.202, 8.245, 14.619], [2.749, 7.837, 8.335], [1.814, 3.294, 6.254], [8.233, 7.509, 9.895], [7.558, 2.518, 10.438], [4.742, 9.056, 13.395], [6.66, 2.696, 15.41], [1.814, 4.599, 14.267], [6.019, 4.172, 6.643], [0.948, 5.666, 8.593], [7.752, 0.903, 10.686], [6.369, 0.25, 9.852], [9.992, 1.498, 7.742], [9.885, 6.395, 11.572], [1.41, 1.772, 5.844], [3.847, 3.939, 10.156], [2.364, 9.515, 6.369], [7.235, 5.285, 6.498], [3.102, 4.92, 13.354], [2.548, 3.026, 10.512], [1.42, 2.985, 14.533], [10.623, 2.234, 13.733], [3.684, 6.004, 12.248], [4.112, 3.984, 8.56], [5.928, 7.349, 8.508], [10.37, 1.303, 6.16], [6.799, 5.224, 10.297], [0.46, 2.697, 12.209], [1.483, 3.366, 7.852], [7.788, 0.408, 12.174], [2.888, 7.434, 12.249], [7.029, 3.872, 12.652], [3.528, 5.41, 10.74], [8.346, 4.826, 5.381], [10.731, 1.161, 17.666], [3.775, 4.935, 21.68], [10.774, -0.316, 21.677], [9.018, 1.105, 19.752], [7.274, 7.463, 21.49], [5.439, 3.487, 19.377], [2.034, 3.489, 19.544], [8.974, 5.109, 18.202], [1.896, 1.013, 19.838], [10.473, 9.266, 18.573], [1.913, 9.555, 16.254], [10.775, 3.461, 23.066], [1.998, 6.182, 19.845], [9.023, 2.168, 23.437], [9.066, 3.703, 19.73], [2.024, 0.798, 21.96], [6.252, 5.574, 15.375], [5.524, 7.42, 23.445], [3.775, 3.46, 23.063], [7.411, 6.576, 17.73], [5.526, 0.797, 21.96], [9.053, 6.59, 19.766], [7.428, 3.917, 17.884], [7.318, 1.303, 17.681], [3.773, 2.209, 21.476], [5.556, 7.256, 14.411], [5.58, 1.043, 19.828], [2.028, 4.608, 23.497], [3.774, -0.318, 21.674], [9.024, 6.053, 21.977], [2.024, 2.167, 23.43], [8.995, 5.166, 16.086], [7.612, 4.263, 14.533], [9.025, 9.864, 23.494], [10.775, 4.937, 21.684], [7.073, 7.668, 19.344], [10.774, 8.717, 23.072], [1.815, -0.13, 18.141], [2.282, 8.668, 19.154], [5.525, 2.166, 23.432], [10.767, 2.213, 21.479], [9.058, -0.192, 17.531], [5.525, 4.607, 23.495], [0.46, 7.579, 19.441], [10.766, 7.464, 21.491], [9.022, 7.421, 23.452], [5.268, 8.632, 18.879], [7.273, 2.211, 21.477], [3.6, 3.595, 17.561], [9.024, 0.8, 21.962], [7.27, 2.506, 19.39], [5.527, 6.049, 21.973], [7.276, 3.46, 23.065], [9.42, 8.698, 16.205], [3.659, 0.694, 17.872], [8.3, 0.506, 15.586], [3.835, 7.396, 19.379], [3.775, 8.716, 23.069], [7.277, 4.936, 21.682], [2.026, 9.863, 23.491], [10.671, 2.416, 19.371], [5.524, 9.862, 23.492], [2.022, 7.421, 23.444], [9.026, 4.609, 23.498], [2.099, 4.858, 18.064], [3.795, 2.302, 19.24], [7.275, 8.715, 23.071], [0.418, 6.482, 17.774], [2.025, 6.05, 21.974], [7.276, -0.318, 21.677], [3.772, 7.46, 21.488], [5.562, 6.256, 19.818], [5.186, 6.315, 12.654], [8.736, 9.619, 13.884], [10.418, 7.681, 13.946], [1.697, 5.216, 15.758], [0.705, 10.253, 12.028], [0.859, 7.707, 15.947], [5.704, -0.098, 18.225], [10.705, 3.874, 17.793], [7.66, 9.35, 18.522], [3.857, 9.932, 15.34], [8.156, 7.044, 15.891], [9.39, 3.0, 14.429], [4.184, 7.883, 15.629], [0.457, 7.881, 9.757], [3.623, 6.221, 17.809], [10.433, 3.882, 15.903], [5.692, 0.244, 16.085], [5.486, 4.911, 17.644]]}, "run_times": ["melt and quench of 2 cells with the learned potential PET-MAD, 64 runs (162 atoms): 3,751 to 5,517 s each on 4 vCPUs (AMD EPYC).", "r²SCAN relaxation, 128 runs (162 atoms): 134 to 1,151 s each on 16 vCPUs (AMD EPYC, Intel Xeon).", "HSE06 single point, 4 runs (162 atoms): 426 to 586 s each on 16 vCPUs (AMD EPYC)."]}